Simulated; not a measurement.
{"formula": "LaScAl", "space_group": "P4/nmm", "property": "a calculation that gave no result", "of": {"calculation": "magnetocrystalline anisotropy", "settings": {"functional": "r2SCAN", "self-consistent": false}}, "method": {"name": "magnetocrystalline anisotropy, for the crystal as relaxed in r²SCAN", "program": "dft"}, "notes": ["The remaining notes are on the crystal's structure and ground state.", "r²SCAN can give a metal moments that are too large, or that the real one lacks, and can choose the wrong order."], "caution": "The crystal's structure or ground state is in some doubt; see the notes after the results.", "structure": {"origin_choice": 2, "cell": {"a": 3.555, "c": 12.624}, "sites": [["La", "2c", 0.25, 0.25, 0.137], ["Sc", "2c", 0.25, 0.25, 0.4234], ["Al", "2c", 0.25, 0.25, 0.6971]], "relaxed_in": "r²SCAN", "starting_structure": "a calculated one from the Alexandria database"}, "ground_state": {"method": "r²SCAN", "program": "dft", "energy_above_hull_meV_per_atom": 82, "magnetic_order": "ferromagnetic", "kind_of_order_is_decided_in_this_method": false}, "notes_on_the_results": {"notes": ["The anisotropy is not settled, since the spins' response to spin–orbit coupling could not be solved.", "The remaining notes are on the crystal's structure and ground state.", "The magnetic order is undecided, since the lowest states are too close to rank with confidence."]}, "run_times": {"this_calculation": ["r²SCAN single point with force-theorem magnetic anisotropy, stopped by an error (6 atoms, 363 k-points, spin-polarised): 13 s on 16 vCPUs (Intel Xeon)."]}}